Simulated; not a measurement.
{"formula": "MgHgSe2", "space_group": "P-4m2", "property": "point defect", "of": {"defect": "Hg vacancy"}, "method": {"name": "HSE06 supercell at one k-point, with the atoms held where r²SCAN+rVV10 left them after a search in PBEsol, and corrected for its size", "program": "VASP 6.6.1, with our DFT code for the band gap and the permittivities, and pydefect 0.10.1 for the correction", "known_error": "This sort of defect wasn't checked systematically, but donors' levels deeper than 0.1 eV were 0.3 eV from measured ones on average, and anion vacancies' 0.5 eV; it binds localised holes less deeply than our study in r²SCAN, by up to 2 eV in the widest gaps."}, "notes": ["Charges from +4 to −2 were calculated, in a supercell of 48 atoms whose images lie 11.3 Å apart. There, at one mean-value k-point, away from Γ, VASP relaxed 28 defect structures with PBEsol, and then, with r²SCAN+rVV10, the best at each charge that the defect held. A relaxation stops, often at its first step in the second functional, once it is predicted to gain under 4 meV more in the first or 8 meV in the second, and that gain is counted. One that runs out of steps may have up to 50 meV left. The size correction (after Kumagai and Oba) uses a static permittivity of 10.6 to 14.7 by axis.", "The remaining notes are on the crystal's structure and ground state.", "Without spin–orbit coupling, a narrow gap in r²SCAN+rVV10 of a compound of Sb, Te, Hg or Tl can be too wide as well as too narrow."], "caution": "Some of these results are doubtful; see the notes after them.", "structure": {"cell": {"a": 4.298, "c": 5.941}, "sites": [["Mg", "1a", 0, 0, 0], ["Hg", "1c", 0.5, 0.5, 0.5], ["Se", "2g", 0, 0.5, 0.2355]], "relaxed_in": "r²SCAN+rVV10", "starting_structure": "a guess, made by putting other elements into a structure that a learned potential had relaxed, and scaling its cell"}, "values": {"host_band_gap_eV": 1.51, "stable_charges": null, "transition_levels": [{"charges": "+2/0", "above_valence_band_eV": 0.51, "below_conduction_band_eV": 1.0}, {"charges": "0/-2", "above_valence_band_eV": null, "below_conduction_band_eV": null}]}, "ground_state": {"method": "r²SCAN+rVV10", "program": "our DFT code", "energy_above_hull_meV_per_atom": 37, "magnetic_order": "none"}, "notes_on_the_results": {"notes": ["VASP then ran HSE06 on five of the defect's structures and on the perfect cell, with the atoms held. Those are the states that were stable in r²SCAN or might become so. The valence-band top is the perfect cell's highest level, moved by r²SCAN's step from its k-point to the true top, and the gap of 1.5 eV is HSE06's by our DFT code. These values leave out spin–orbit coupling, which narrows the ground state's gap by 0.10 eV.", "A hybrid can put a charge's structures and spins in another order than r²SCAN+rVV10 does, and tends to favour bonds between anions. So any other one that r²SCAN+rVV10 had relaxed was to be repeated too, if by r²SCAN+rVV10's differences of energy it would come within 0.2 eV of being stable in HSE06, within 0.5 eV at a charge that HSE06 hadn't yet run, or within 0.8 eV where it has more such bonds than r²SCAN+rVV10's choice. That added two runs, at a charge of +2 and +1, but none of them changes the stable states. Three further states at a charge of +4, +3 and +1 were left out, since r²SCAN+rVV10 holds their carriers only loosely. One of them may be stable all the same.", "The level (+2/0) lies 0.51 eV above the valence-band top and 1.00 eV below the conduction-band bottom. It takes more than one electron at once, but a charge between may be stable, so a negative U isn't shown.", "At a charge of −2, its 4 nearest Se (at first 2.66 Å away) move about 0.25 Å inwards. At a charge of 0, one Se atom nearby moves 1.0 Å towards the site, and then has 1 Se at 2.42 Å and 2 Mg at 2.63 Å, while one other Se atom moves 0.9 Å towards the site. At a charge of +2, one Se atom nearby moves 3.4 Å, into the empty site, and then has 3 Se at 2.52 to 2.61 Å.", "At a charge of 0 at least one starting structure didn't settle, or rearranged the whole cell, and is left out. At a charge of 0 or above, the vacancy's holes can bond the anions around it in many ways. So further starting structures brought those anions together, or moved one towards the empty site. The most promising new structures, if any, were also relaxed in r²SCAN+rVV10, and count where it finds them clearly lower. A still lower one isn't ruled out.", "At a charge of +2 it has in effect become Se on Hg's site beside a vacancy of Se. No barrier to that change was calculated, so a plain vacancy may persist, with other levels. Only the nearest neighbours are listed, so longer bonds may be left out.", "The study in r²SCAN has these doubts, which the hybrid hasn't tested. With the Fermi level at the valence-band top, Mg on Hg's site and a distant vacancy of Mg together cost 0.5 eV less, so there this vacancy may turn into such a pair.", "Another form of this crystal is 2 meV per atom lower, so this one may be unstable to a distortion that this supercell can't hold.", "Separate calculations, on this crystal or similar ones, suggest that, at a charge of +2, 0 or −2, the vacancy may have a lower structure than this search found. So the values that this is estimated to change most aren't given, and others may be off by some tenths of an eV. The other values and notes are for the structures that were found, which may persist behind a barrier that wasn't calculated."]}, "run_times": {"this_property": ["Our DFT code, r²SCAN single point, 2 runs (4 atoms): 6 s (96 k-points) and 11 s (360 k-points) on 4 vCPUs (AMD EPYC).", "Our DFT code, r²SCAN single point with band energies, 2 runs (4 atoms, 96 k-points): 6 s (bands at 3 k-points) and 12 s (bands at 78 k-points) on 4 vCPUs (AMD EPYC).", "Our DFT code, HSE06 single point with band energies (4 atoms, 245 k-points, bands at 3 k-points): 43 s on 16 vCPUs (AMD EPYC).", "Our DFT code, r²SCAN single point with band energies (4 atoms, 245 k-points, bands at 4 k-points): 6 s on 4 vCPUs (AMD EPYC).", "Our DFT code, r²SCAN DFPT Γ-point phonons, permittivity and Born charges with their ground state (4 atoms, 192 k-points, 800-point k-mesh for the density and further k-points of its own for the field's response): 79 s on 4 vCPUs (AMD EPYC).", "Our DFT code, r²SCAN DFPT Γ-point phonons with their ground state (4 atoms, 768 k-points): 23 s on 16 vCPUs (AMD EPYC).", "pydefect, finite-size charge corrections, 42 runs: 2 to 4 s each on 4 vCPUs, summing to 1.7 min.", "Its runs, timed or not, include those on the perfect crystal, and the semilocal search for the defect's structures."]}}